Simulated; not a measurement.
{"material": "amorphous SiO₂/largely crystalline HfO₂ with an oxide layer of 75% Mg and 25% Li", "family": "dipole layers between amorphous silica and largely crystalline hafnia", "design": {"dopant": "Mg", "codopant": "Li", "share": 25}, "added_cations_1e14_per_cm2": {"Li": 1.81, "Mg": 5.44}, "method": "Learned potentials made this structure. NEP89 quenched the two films, and PET-MAD relaxed them, and then, with every mass set to 25 u, melted the middle of the stack at 5000 K, held it at 3200 K for 4.5 ps, cooled it to 1400 K in 9 ps and then to 100 K, and relaxed it. r²SCAN at 500 eV (PAW, Γ point, dipole correction) then relaxed it for up to 12 steps, towards 0.12 eV/Å. Atoms tagged 0 stayed where the potentials put them, and those tagged 2 moved as one body. The undoped stacks' and crystalline oxides' values were calculated beforehand in the DFT code, with the same PAW files. A threshold shift is the vacuum step of a blank, which is the same stack with a layer of HfO₂, less this stack's.", "check_against_measurements": "This method missed its check: for six elements, differences between mean shifts were 0.32 V off, where 0.25 was allowed and predicting no change gives 0.44. That supports a large change's direction, and not its size. The other quantities are unchecked. No measured shift was compared for Li.", "limits": "There is no silicon channel, gate metal or fixed charge, and the layer was put at the interface by hand. The potentials have no explicit long-range electrostatics. PET-MAD's energies favour large dipoles more than r²SCAN's do, so it probably exaggerates differences between layers. The slab's free faces can set its gap. The melt's height is fixed by an assumed volume for each oxide, which the added thickness mostly repeats.", "note": "This is one small glass. Its step scatters from glass to glass by 0.6 to 1.2 V, depending on the layer, so only the mean of many is a prediction. A state's shares are as the DFT code divides it among the atoms, and another division would give other shares.", "zero_of_the_shifts": "The blank only adds HfO₂ to HfO₂, which should shift nothing, yet its vacuum step lies 0.26 ± 0.05 V from that of the stack with no layer, for an unknown cause. So the zero of these shifts is unsure by about that much, and those from the blank were mostly more negative than the measured ones.", "threshold_shift_of_all_cells_V": {"mean": -0.521, "standard_error": 0.086, "cells": 126, "mean_from_the_stack_with_no_layer": -0.262}, "left_out_of_the_mean_because": "the gap was under 0.2 eV", "r2SCAN": {"vacuum_step_hafnia_less_silica_eV": -3.835, "slab_gap_eV": 0.055, "highest_filled_state_shares": {"O": 0.94, "Si": 0.03, "Hf": 0.0, "Li": 0.02, "Mg": 0.01}, "lowest_empty_state_shares": {"O": 0.39, "Si": 0.0, "Hf": 0.61, "Li": 0.0, "Mg": 0.0}, "threshold_shift_V": 1.912, "largest_force_left_eV_per_angstrom": 0.437, "dopants": {"Li": {"effective_coordination_number": 2.78, "oxygen_bond_angstrom": 1.912, "share_of_its_oxygens_on_Si": 1.0, "share_of_its_oxygens_on_Hf": 0.17}, "Mg": {"effective_coordination_number": 3.88, "oxygen_bond_angstrom": 1.995, "share_of_its_oxygens_on_Si": 0.56, "share_of_its_oxygens_on_Hf": 0.5}}, "Si_O_Si_bridges": 40, "oxygens_on_one_Si": 16, "O_O_bonds": 0}, "structure_from_the_learned_potentials": {"cell_angstrom": [10.5, 10.5, 28.0], "elements": "O O O O O Si O Si O O O O Si O Si O Si O Si O O O O Si O Si Si Si O Si O O O Si O Si Si O Si Si O O Si O O Si O Si O O O O O O O Si Si O O O O Si O O O O O O Si O O Si O O O O Hf O Hf Hf Hf Hf O O O O O O O Hf O O O O O O Hf O Hf Hf O O O O O O Hf O O O O Hf O Hf O O O Hf O Hf O O O O Hf O O O O O Hf Hf Hf O O Hf Hf O O Hf O Hf Hf Hf Li Mg O Mg O O Mg Li Mg O Mg Mg O O O", "tags": "111010001010100110011111111010010001111111010010001100111010000001000010112111222221212221211121221211112122112121212222221122122212111112112112111111111111111", "positions_angstrom": [[4.828, 1.821, 10.413], [2.928, 8.082, 10.198], [5.411, 5.804, 13.526], [7.817, 4.798, 8.076], [2.03, 1.013, 12.647], [1.522, 1.25, 6.325], [5.402, 3.393, 7.819], [4.64, 0.647, 6.456], [7.984, 6.033, 13.033], [2.52, 8.545, 5.505], [4.231, 4.331, 9.917], [1.077, 5.396, 6.806], [4.529, 0.446, 9.55], [9.558, 6.74, 8.037], [8.636, 4.002, 6.92], [9.222, 1.053, 9.048], [4.39, 7.063, 13.594], [3.071, 0.876, 6.211], [10.462, 2.067, 8.678], [4.588, 7.754, 15.067], [5.237, 6.967, 10.066], [7.717, 6.65, 10.021], [7.126, 3.825, 14.056], [4.537, 8.164, 10.756], [9.133, 1.338, 11.777], [1.545, 7.412, 13.797], [7.808, 0.441, 12.24], [1.106, 8.886, 6.222], [6.22, 4.22, 11.575], [4.436, 5.568, 5.824], [0.708, 10.421, 5.762], [0.671, 2.47, 10.085], [4.964, 9.688, 5.822], [10.241, 6.297, 6.618], [1.336, 2.779, 5.719], [9.172, 6.548, 14.035], [4.811, 3.357, 11.103], [7.834, 10.093, 10.846], [7.085, 2.23, 14.27], [9.32, 0.241, 10.444], [2.832, 6.499, 13.386], [9.489, 4.91, 10.05], [2.011, 4.146, 6.352], [7.742, 9.935, 13.503], [1.316, 8.785, 7.849], [4.153, 4.334, 8.304], [0.18, 9.97, 10.609], [5.995, 3.208, 6.295], [0.04, 7.7, 5.84], [4.352, 5.691, 7.445], [2.039, 8.951, 13.473], [2.028, 10.485, 18.872], [7.597, 3.036, 6.189], [9.241, 5.176, 5.95], [2.928, 10.453, 9.344], [1.473, 10.484, 13.754], [6.697, 4.985, 12.995], [9.753, 3.099, 7.661], [1.536, 7.413, 15.418], [5.626, 4.54, 5.43], [3.855, 8.33, 7.744], [4.02, 8.399, 6.114], [4.667, 7.1, 5.378], [5.421, 1.825, 5.69], [1.115, 1.322, 7.87], [5.085, 9.694, 10.404], [2.792, 3.655, 7.705], [5.012, 0.698, 8.04], [2.661, 8.774, 8.766], [3.067, 4.83, 5.31], [3.967, 3.144, 12.429], [8.626, 5.834, 9.006], [9.156, 3.076, 18.78], [7.13, 2.799, 17.419], [2.14, 1.993, 22.689], [5.713, 1.74, 15.007], [3.809, 4.316, 18.553], [5.638, 5.139, 19.054], [7.389, 8.391, 22.262], [2.138, 5.804, 21.167], [0.389, 8.392, 22.264], [0.389, 3.14, 22.264], [7.389, 6.918, 20.874], [6.758, 1.6, 12.759], [0.388, 9.642, 20.68], [7.393, 0.083, 16.872], [0.39, 1.669, 20.874], [5.64, 7.246, 22.688], [0.39, 4.392, 20.681], [7.49, 4.477, 18.539], [9.137, 9.685, 22.635], [2.138, 5.534, 19.039], [8.396, 1.674, 15.108], [2.134, 2.975, 18.501], [9.138, 1.993, 22.688], [10.143, 10.45, 16.752], [3.89, 8.39, 22.265], [7.388, 1.668, 20.874], [3.95, 9.637, 18.565], [5.638, 5.804, 21.166], [0.443, 3.759, 13.118], [4.255, 2.79, 17.297], [0.231, 2.581, 16.807], [5.65, 8.367, 18.19], [2.138, 7.244, 22.69], [0.521, 5.243, 16.984], [5.638, 0.555, 21.164], [9.139, 7.244, 22.689], [3.114, 8.31, 17.423], [0.54, 7.687, 17.965], [3.887, 4.39, 20.683], [0.431, 4.021, 18.58], [7.388, 9.641, 20.678], [2.098, 6.614, 17.17], [3.887, 9.64, 20.681], [4.022, 0.227, 16.853], [2.136, 9.686, 22.638], [2.138, 0.555, 21.165], [0.389, 6.918, 20.875], [9.139, 0.556, 21.163], [5.639, 1.995, 22.689], [5.638, 4.436, 22.64], [7.379, 5.93, 17.111], [9.217, 5.607, 18.935], [7.389, 3.14, 22.264], [3.889, 1.668, 20.875], [9.437, 5.454, 15.191], [3.888, 6.917, 20.878], [7.386, 4.391, 20.681], [2.136, 4.435, 22.641], [0.194, 9.55, 18.48], [9.139, 5.805, 21.165], [7.256, 9.46, 18.588], [9.072, 0.342, 19.025], [5.645, 0.432, 18.977], [2.328, 1.929, 16.612], [5.677, 1.434, 16.97], [9.138, 4.434, 22.638], [3.877, 5.638, 17.054], [8.884, 9.918, 15.083], [5.639, 9.686, 22.637], [8.976, 1.665, 17.314], [9.313, 6.614, 17.029], [3.889, 3.14, 22.265], [6.267, 5.6, 10.102], [3.237, 9.151, 15.59], [8.852, 7.827, 15.132], [2.203, 3.015, 13.192], [10.395, 10.311, 13.969], [4.608, 8.136, 12.403], [0.307, 3.973, 15.052], [4.747, 1.528, 13.145], [10.16, 3.639, 11.358], [2.257, 3.173, 15.202], [1.589, 0.746, 10.7], [5.461, 6.859, 16.808], [0.063, 6.985, 13.268], [2.156, 0.328, 15.214], [8.73, 8.346, 18.013]]}, "structure_after_r2SCAN": {"cell_angstrom": [10.5, 10.5, 28.0], "elements": "O O O O O Si O Si O O O O Si O Si O Si O Si O O O O Si O Si Si Si O Si O O O Si O Si Si O Si Si O O Si O O Si O Si O O O O O O O Si Si O O O O Si O O O O O O Si O O Si O O O O Hf O Hf Hf Hf Hf O O O O O O O Hf O O O O O O Hf O Hf Hf O O O O O O Hf O O O O Hf O Hf O O O Hf O Hf O O O O Hf O O O O O Hf Hf Hf O O Hf Hf O O Hf O Hf Hf Hf Li Mg O Mg O O Mg Li Mg O Mg Mg O O O", "tags": "111010001010100110011111111010010001111111010010001100111010000001000010112111222221212221211121221211112122112121212222221122122212111112112112111111111111111", "positions_angstrom": [[4.646, 1.698, 10.411], [2.83, 8.052, 10.188], [5.082, 5.656, 13.48], [7.817, 4.798, 8.076], [1.736, 0.703, 12.607], [1.522, 1.25, 6.325], [5.402, 3.393, 7.819], [4.64, 0.647, 6.456], [7.59, 5.752, 12.772], [2.52, 8.545, 5.505], [4.011, 4.257, 9.895], [1.077, 5.396, 6.806], [4.477, 0.352, 9.509], [9.558, 6.74, 8.037], [8.636, 4.002, 6.92], [9.223, 1.044, 9.012], [4.023, 6.898, 13.382], [3.071, 0.876, 6.211], [10.462, 2.067, 8.678], [4.02, 7.378, 14.961], [4.959, 6.711, 10.934], [7.63, 6.776, 9.766], [6.63, 3.564, 13.966], [4.321, 8.131, 10.962], [8.828, 1.08, 11.737], [1.15, 6.99, 13.441], [7.447, 0.215, 11.933], [1.106, 8.886, 6.222], [5.945, 4.0, 11.491], [4.436, 5.568, 5.824], [0.708, 10.421, 5.762], [0.666, 2.391, 10.111], [4.964, 9.688, 5.822], [10.241, 6.297, 6.618], [1.336, 2.779, 5.719], [8.782, 6.266, 13.719], [4.541, 3.246, 11.04], [7.63, 9.992, 10.488], [6.566, 1.953, 14.02], [9.173, 0.133, 10.34], [2.526, 6.294, 12.924], [9.555, 4.925, 9.972], [2.011, 4.146, 6.352], [7.264, 9.622, 13.123], [1.316, 8.785, 7.849], [4.153, 4.334, 8.304], [0.026, 9.862, 10.6], [5.995, 3.208, 6.295], [0.04, 7.7, 5.84], [4.352, 5.691, 7.445], [1.538, 8.599, 13.426], [1.371, 10.058, 18.595], [7.597, 3.036, 6.189], [9.241, 5.176, 5.95], [2.884, 10.403, 9.298], [0.978, 10.149, 13.565], [6.295, 4.768, 12.881], [9.753, 3.099, 7.661], [1.084, 6.652, 15.03], [5.626, 4.54, 5.43], [3.855, 8.33, 7.744], [4.02, 8.399, 6.114], [4.667, 7.1, 5.378], [5.421, 1.825, 5.69], [1.115, 1.322, 7.87], [4.966, 9.593, 10.432], [2.792, 3.655, 7.705], [5.012, 0.698, 8.04], [2.661, 8.774, 8.766], [3.067, 4.83, 5.31], [3.654, 2.941, 12.328], [8.626, 5.834, 9.006], [8.487, 2.628, 18.52], [6.48, 2.339, 17.169], [1.471, 1.492, 22.395], [5.175, 1.414, 14.704], [3.173, 3.858, 18.275], [4.998, 4.69, 18.787], [6.721, 7.889, 21.968], [1.47, 5.303, 20.873], [-0.279, 7.89, 21.971], [-0.279, 2.639, 21.97], [6.721, 6.416, 20.58], [6.376, 1.35, 12.499], [-0.28, 9.141, 20.386], [6.748, -0.369, 16.586], [-0.278, 1.168, 20.58], [4.972, 6.744, 22.394], [-0.279, 3.891, 20.388], [6.842, 4.026, 18.238], [8.469, 9.183, 22.342], [1.493, 5.088, 18.763], [7.825, 1.31, 14.896], [1.507, 2.534, 18.339], [8.47, 1.492, 22.394], [9.5, 10.009, 16.489], [3.222, 7.889, 21.971], [6.72, 1.167, 20.58], [3.315, 9.171, 18.264], [4.97, 5.303, 20.872], [0.292, 3.642, 13.011], [3.656, 2.27, 17.153], [-0.365, 2.098, 16.651], [4.982, 7.884, 17.918], [1.47, 6.743, 22.396], [-0.101, 4.767, 16.73], [4.97, 0.054, 20.87], [8.471, 6.742, 22.396], [2.368, 7.914, 17.14], [-0.12, 7.242, 17.552], [3.219, 3.889, 20.389], [-0.216, 3.548, 18.303], [6.72, 9.14, 20.384], [1.501, 6.152, 16.866], [3.219, 9.139, 20.387], [3.453, -0.248, 16.569], [1.468, 9.184, 22.344], [1.47, 0.054, 20.871], [-0.279, 6.417, 20.581], [8.471, 0.054, 20.869], [4.97, 1.493, 22.395], [4.97, 3.935, 22.346], [6.765, 5.452, 16.793], [8.573, 5.143, 18.654], [6.72, 2.639, 21.971], [3.221, 1.167, 20.581], [8.975, 5.149, 14.874], [3.22, 6.416, 20.584], [6.718, 3.89, 20.387], [1.468, 3.934, 22.347], [-0.471, 9.077, 18.161], [8.471, 5.303, 20.872], [6.591, 8.994, 18.28], [8.408, -0.132, 18.749], [5.005, -0.056, 18.715], [1.719, 1.45, 16.487], [5.079, 0.978, 16.609], [8.47, 3.932, 22.344], [3.274, 5.18, 16.796], [8.346, 9.564, 14.717], [4.971, 9.185, 22.344], [8.34, 1.222, 17.051], [8.7, 6.176, 16.715], [3.221, 2.638, 21.972], [6.213, 5.871, 10.047], [2.682, 8.776, 15.299], [8.406, 7.5, 14.841], [1.941, 2.722, 13.155], [9.89, 9.993, 13.691], [4.164, 8.358, 12.615], [-0.101, 3.715, 14.856], [4.354, 1.099, 12.569], [10.263, 3.778, 11.193], [1.746, 2.776, 15.164], [1.454, 0.613, 10.6], [4.873, 6.367, 16.479], [-0.359, 6.69, 12.909], [1.495, -0.067, 15.102], [8.08, 7.872, 17.766]]}, "run_times": ["melt and quench of 2 cells with the learned potential PET-MAD, 64 runs (159 atoms): 2,486 to 4,878 s each on 4 vCPUs (AMD EPYC, Intel Xeon).", "r²SCAN relaxation, 127 runs (159 atoms): 87 to 1,360 s each on 16 vCPUs (AMD EPYC, Intel Xeon).", "HSE06 single point, 4 runs (159 atoms): 569 to 758 s each on 16 vCPUs (Intel Xeon)."]}